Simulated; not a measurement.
{"formula": "V3Ga2C", "space_group": "P4_132", "property": "orbital make-up of the electronic states", "method": {"name": "r²SCAN, with Löwdin's projections of the states", "program": "our DFT code", "known_error": "In our tests on 61 crystals, our DFT code and VASP agreed within 0.05 eV on a centre and 1 point on a share nine times in ten, but another choice of orbitals often changes a share by 10 to 60% of itself, and typically moves a centre by 0.1 eV, or by 0.3 for an early metal's d and 0.7 for a metal's p."}, "notes": ["Our DFT code projects the states on free atoms' orbitals, made orthogonal by Löwdin's method, and our own script averages over energy, so counts and shares are approximate.", "A shell's centre is the mean energy of the middle 80% of its filled states, over all its element's atoms, and its marks are the means around their 10% and 90% points. Its count includes its share of the bonds, so a formally empty shell has one too.", "Energies are from the Fermi level, and states are counted down to −17 eV. A shell may have gaps between its marks, so its centre is a mean and needn't be a level. Weight in a distant band can pull a mark far out, and the centre too.", "Densities of states are of both spins, and are converged to about 5%, except beside narrow peaks and in dips. Those at the Fermi level are averaged over about 0.1 eV, so beside a steep edge they take in its tail.", "The rest of the states lies in shells that aren't named, such as most elements' outer s, or in no orbital, as between the atoms. Most metals' empty p shells aren't projected on, so their neighbours' counts and shares take in part of that weight."], "values": {"filled_shells": {"V 3d": {"electrons_per_atom": 3.9, "centre_eV": -2.29, "lower_mark_eV": -5.8, "upper_mark_eV": -0.6}, "Ga 4s": {"electrons_per_atom": 1.0, "centre_eV": -8.24, "lower_mark_eV": -10.6, "upper_mark_eV": -3.8}, "Ga 4p": {"electrons_per_atom": 2.5, "centre_eV": -4.25, "lower_mark_eV": null, "upper_mark_eV": -1.7}, "C 2p": {"electrons_per_atom": 3.3, "centre_eV": -4.25, "lower_mark_eV": -6.0, "upper_mark_eV": -2.4}}, "states_at_the_fermi_level_per_eV_per_atom": 0.46, "mean_states_per_eV_per_atom_in_ranges_from_the_fermi_level": {"−1.5 to 0 eV": 0.56, "−0.3 to 0 eV": 0.47, "0 to 0.3 eV": 0.57, "0 to 1.5 eV": 1.02}, "shares_at_the_fermi_level_percent": {"V 3d": 90, "Ga 4p": 5, "C 2p": 2, "Ga 4s": 1, "the rest": 3}, "states_at_the_fermi_level_per_eV_per_atom_of_its_element": {"V 3d": 0.82, "Ga 4s": 0.007, "Ga 4p": 0.071, "C 2p": 0.049}}, "structure": {"cell": {"a": 6.604}, "sites": [["V", "12d", 0.125, 0.2079, 0.4579], ["Ga", "8c", 0.0685, 0.0685, 0.0685], ["C", "4a", 0.375, 0.375, 0.375]], "relaxed_in": "r²SCAN", "starting_structure": "a calculated one from the Alexandria database"}, "ground_state": {"method": "r²SCAN", "program": "our DFT code", "energy_above_hull_meV_per_atom": 27, "magnetic_order": "none"}, "notes_on_the_results": {"notes": ["Part of Ga 4p lies far down, among the s bands, which pull its lower mark down to −9.0 eV, so that isn't given as a value.", "Within 1.5 eV of the Fermi level the density of states, per eV and atom and averaged over about 0.1 eV, is highest (1.86) at +1.20 eV. It stays above half of that from +0.53 to +1.43 eV. Within 1.5 eV of the Fermi level it is lowest (0.21) at −0.45 eV."]}, "run_times": {"this_property": ["Our DFT code, r²SCAN single point with density of states (24 atoms, 6×6×6 k-mesh, 10×10×10 k-mesh for the density of states): 56 s on 16 vCPUs (AMD EPYC)."]}}